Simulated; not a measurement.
{"step": "H in the O vacancy → the vacancy + H on a nearby anion, in a cell of charge +1", "site": "a vacancy of O", "place": "1.0 Å into the amorphous HfO₂ from interface 1, amorphous HfO₂ under amorphous SiO₂", "stack": "amorphous HfO₂ on amorphous SiO₂ (model 2)", "series": ["the reactions of one O vacancy (at O164, a vacancy of O) in a stack of amorphous HfO₂ on amorphous SiO₂ (model 2), by the reagent"], "model": "The clean cell has 225 atoms and is 11.0 × 11.0 Å in the plane. It repeats 12 Å of amorphous HfO₂ and 13 Å of amorphous SiO₂, with no vacuum. The periodic stack has 12 Å of amorphous HfO₂ and 13 Å of amorphous SiO₂, with two abrupt interfaces and no hydrogen. Both glasses were melted and quenched together, with walls to keep their cations from mixing, on the learned potential NEP89, and then annealed on the learned potential PET-MAD, while a restraint kept the layers from polarising along the normal. This one was chosen from 12 that r²SCAN relaxed, by their energies, gaps, built-in fields and odd coordinations. r²SCAN aged it by keeping whichever of 630 local disturbances lowered it, and relaxed its atoms and its period at a fixed area. It is one model of many possible local structures.", "method": "Plane-wave PAW DFT in our DFT code, with waves that fade out about a cutoff of 510 eV and end at 561, the one k-point (¼, ¼, ¼) and 0.01 eV of Gaussian smearing. A model of springs sketched routes for this step, with its possible partners and the sides from which they meet. A learned potential followed those, and proposed 4 routes. The meta-GGA r²SCAN took a single point at each one's top, and relaxed the ends of the lowest 1, with all atoms free in a fixed lattice. It ran a climbing-image nudged elastic band of five inner images on 1 of them. The screened hybrid HSE06 then relaxed that route's ends and band again. The values in the double range-separated hybrid HISS are single points on HSE06's structures. A charge's periodic images are removed by this study's own solution of Komsa and Pasquarello's model for layered dielectrics. A band edge is the bulk's in the same functional, lined up by the potential in its layer. Every functional's start, top and end were solved with a search for lower electronic states. This is one step at one site of one model, and another mechanism can be lower. The energies have no vibrations, tunnelling or temperature.", "known_errors": "Against 10 measured activation energies of H₂'s reaction with dangling bonds and of the H's loss, with zero-point terms, HSE06 was 0.35 eV off on average (16% of their size). That missed our marks, but beat predicting no change between like cases. The others' mean misses were: HISS 0.36 eV (17%), r²SCAN 0.39 eV (18%). At the Si and Ge of a channel, its barriers counted from H₂ in the gas were on average 0.33 eV too low (21%), and its energies to free an H atom 0.48 eV too high (18%). Some of the measured barriers count from H₂ dissolved in the oxide, which could move that first error by 0.1 eV (6%) either way. Those are all in Si, SiGe, SiC or SiO₂, and no other material's, passivant's or step's energy was checked. In 162 cases drawn at random, a wider search from another seed found a top over 0.1 eV lower in r²SCAN for 11, by up to 1.05 eV (65% of its barrier). In 124 cases, VASP's r²SCAN barrier on the same structures differed by 0.01 eV on average (0.9%).", "conventions": "The reaction energy is the end's less the start's. Each is this route's own local minimum, with the reactants or the products side by side, and their lowest form can lie well under it. Atoms keep their numbers in the clean stack, but for added ones and the site's own H, which follow those, and z runs across the layers. Each near atom is given in one periodic image, so a bond may cross the cell's edge. An IAO charge is an atom's charge in our DFT code's intrinsic atomic orbitals. This thin cell's gap is wider than the bulk's, so it can hold a carrier on atoms that it would leave in a thick layer.", "bonds_in_HSE06": {"broken": ["Hf5–O156", "Hf7–H226", "Hf8–H226", "Hf15–H226"], "formed": ["O224–H226"]}, "barrier_eV": {"HSE06": 2.48, "HISS": 2.67, "r²SCAN": 2.51}, "reverse_barrier_eV": {"HSE06": 0.19, "HISS": 0.27, "r²SCAN": 0.1}, "reaction_energy_eV": {"HSE06": 2.29, "HISS": 2.41, "r²SCAN": 2.41}, "agreement_of_the_functionals": {"spread_of_the_barrier": "0.19 eV, or 8% of HSE06's barrier", "all_give_the_reaction_energy_one_sign": true}, "paths": {"HSE06": {"distance_along_it_angstrom": [0.0, 0.62, 1.2, 1.8, 2.3, 2.85, 3.34], "uncorrected_energy_eV": [0.0, 0.24, 1.13, 2.48, 2.35, 2.3, 2.28], "lengths_angstrom": {"Hf5–O156": [2.53, 2.55, 2.56, 2.56, 2.6, 2.78, 2.93], "Hf7–H226": [2.19, 2.11, 2.18, 2.49, 2.66, 2.74, 2.78], "Hf8–H226": [2.13, 2.09, 2.12, 2.19, 2.45, 2.7, 2.79], "Hf15–H226": [2.16, 2.26, 2.5, 2.78, 3.13, 3.43, 3.55], "O224–H226": [2.77, 2.38, 1.88, 1.18, 0.99, 0.98, 0.98]}}, "r²SCAN": {"distance_along_it_angstrom": [0.0, 0.62, 1.2, 1.83, 2.33, 2.77, 3.23], "uncorrected_energy_eV": [0.0, 0.25, 1.17, 2.5, 2.45, 2.42, 2.4], "lengths_angstrom": {"Hf5–O156": [2.5, 2.51, 2.52, 2.52, 2.58, 2.68, 2.86], "Hf7–H226": [2.2, 2.11, 2.18, 2.51, 2.65, 2.73, 2.77], "Hf8–H226": [2.11, 2.08, 2.12, 2.21, 2.46, 2.7, 2.79], "Hf15–H226": [2.16, 2.26, 2.51, 2.81, 3.15, 3.42, 3.54], "O224–H226": [2.76, 2.37, 1.87, 1.15, 1.0, 0.98, 0.98]}}}, "hydrogen's_vibrations_in_r²SCAN": {"moving_atoms_with_all_others_held": ["H226"], "harmonic_modes_per_cm": {"start": [761, 1144, 1287], "top": ["708i", 997, 1420], "end": [781, 890, 3318]}, "zero_point_energy_to_add_eV": {"barrier": {"H": -0.048, "D": -0.034}, "reverse_barrier": {"H": -0.159, "D": -0.113}, "reaction_energy": {"H": 0.111, "D": 0.079}}}, "rates": {"about": "Estimates as (kT/h) exp(−barrier/kT), with any zero-point term above, and with no entropy or tunnelling. They are for atoms that already lie as at that end, so the supply of a reactant isn't in them. A barrier under 0.15 eV has none, nor has a path with no top between its ends, or an end that is held or that lies over a dip. The isotope ratio is from the harmonic partition functions of the modes above. An error of 0.1 eV is a factor of 18 at 125 °C, and of 6 at 400 °C.", "forward at 125 °C": {"log10_per_second": {"HSE06": -17.9, "HISS": -20.3, "r²SCAN": -18.2}, "spread_in_decades": 2.4, "rate_over_that_with_D_for_every_moving_H": 1.6}, "forward at 400 °C": {"log10_per_second": {"HSE06": -5.1, "HISS": -6.5, "r²SCAN": -5.3}, "spread_in_decades": 1.4, "rate_over_that_with_D_for_every_moving_H": 1.5}}, "electrons_in_HSE06": {"gap of amorphous HfO₂, eV": 5.55, "start": {"iao_charges": {"H226": -0.34, "Hf15": 1.55, "Hf8": 1.58, "Hf7": 1.63, "O224": -0.81}, "localised orbitals over the valence edge of amorphous HfO₂": [{"eV": 5.44, "spin": "both", "filling": 0.0, "largest_shares": {"Hf15": 0.14, "Hf7": 0.13, "H226": 0.08, "Hf31": 0.06}}]}, "top": {"iao_charges": {"H226": 0.12, "Hf15": 1.45, "Hf8": 1.44, "Hf7": 1.46, "O224": -0.8}, "localised orbitals over the valence edge of amorphous HfO₂": [{"eV": 2.36, "spin": "both", "filling": 1.0, "largest_shares": {"H226": 0.29, "Hf7": 0.12, "Hf15": 0.11, "Hf8": 0.1}}, {"eV": 5.21, "spin": "both", "filling": 0.0, "largest_shares": {"Hf7": 0.18, "Hf15": 0.17, "H226": 0.08, "Hf8": 0.07}}]}, "end": {"iao_charges": {"H226": 0.36, "Hf15": 1.35, "Hf8": 1.38, "Hf7": 1.4, "O224": -0.77}, "localised orbitals over the valence edge of amorphous HfO₂": [{"eV": 2.86, "spin": "both", "filling": 1.0, "largest_shares": {"Hf8": 0.21, "Hf15": 0.21, "Hf7": 0.19, "H226": 0.06}}, {"eV": 5.47, "spin": "both", "filling": 0.0, "largest_shares": {"Hf7": 0.17, "Hf15": 0.13, "Hf31": 0.06, "Hf8": 0.05}}]}}, "ends_in_HSE06": {"start": [{"atom": "H226", "bonds_angstrom": {"Hf8": 2.126, "Hf15": 2.165, "Hf7": 2.194}, "bond_angles_degrees": [104.4, 107.0, 138.1]}, {"atom": "Hf15", "bonds_angstrom": {"O176": 2.033, "O63": 2.051, "O167": 2.052, "O118": 2.097, "O200": 2.113, "H226": 2.165}}, {"atom": "Hf8", "bonds_angstrom": {"O203": 2.001, "O207": 2.02, "O110": 2.023, "H226": 2.126, "O176": 2.131, "O224": 2.192}}, {"atom": "Hf7", "bonds_angstrom": {"O168": 1.979, "O200": 2.036, "H226": 2.194, "O211": 2.198, "O104": 2.202, "O107": 2.205, "O52": 2.471}}, {"atom": "O224", "bonds_angstrom": {"Hf14": 2.072, "Hf34": 2.109, "Hf8": 2.192}, "bond_angles_degrees": [97.6, 123.1, 126.4]}], "end": [{"atom": "H226", "bonds_angstrom": {"O224": 0.977}}, {"atom": "Hf15", "bonds_angstrom": {"O63": 2.068, "O200": 2.077, "O176": 2.078, "O118": 2.113, "O167": 2.161}}, {"atom": "Hf8", "bonds_angstrom": {"O110": 2.01, "O203": 2.015, "O207": 2.027, "O176": 2.165, "O224": 2.396}}, {"atom": "Hf7", "bonds_angstrom": {"O200": 2.054, "O168": 2.064, "O211": 2.181, "O107": 2.224, "O104": 2.305, "O52": 2.402}}, {"atom": "O224", "bonds_angstrom": {"H226": 0.977, "Hf14": 2.229, "Hf34": 2.245, "Hf8": 2.396}, "bond_angles_degrees": [95.0, 103.2, 104.6, 110.5, 117.6, 124.7]}]}, "near_atoms_in_HSE06_angstrom": {"start": {"H226": [-0.42, -1.42, 0.61], "O224": [1.0, 0.79, -0.26], "Hf8": [1.62, -0.93, 0.94], "Hf7": [-2.38, -0.44, 0.77], "O63": [-0.09, -0.9, -2.44], "O110": [0.8, 0.03, 2.52], "O104": [-2.19, 1.52, -0.22], "O200": [-2.14, -1.32, -1.05], "Hf15": [-0.42, -2.53, -1.24], "Hf14": [1.06, 0.94, -2.33], "O107": [-1.59, 1.15, 2.09], "O176": [1.51, -2.36, -0.64], "Si150": [-0.63, 0.34, 3.15], "Hf34": [1.59, 2.77, 0.18], "O207": [3.29, -0.58, -0.15], "O188": [-0.93, 1.62, -2.9], "O52": [-1.58, -1.01, 3.03], "O183": [0.25, 3.07, 1.98], "Hf2": [-1.65, 3.1, 1.09], "O86": [-0.21, 3.63, -0.63], "O84": [2.04, 2.7, -1.86], "O53": [2.48, -0.21, -3.0], "O42": [3.42, 2.06, 0.63], "O211": [-2.91, -2.5, 1.3], "Hf5": [-2.41, 2.67, -1.89], "O203": [2.87, -1.95, 2.13], "O156": [-3.53, 0.51, -2.58], "O216": [0.79, -4.22, 1.14], "Si139": [4.27, -1.43, 2.77]}, "top, those over 0.1 Å from the start": {"H226": [0.0, 0.0, 0.0], "O224": [0.85, 0.77, -0.27], "Hf8": [1.65, -1.03, 1.0], "O203": [2.9, -2.09, 2.14]}, "end, those over 0.1 Å from the start": {"H226": [-0.16, 0.94, -0.12], "O224": [0.81, 0.96, -0.24], "O63": [-0.07, -0.82, -2.36], "O104": [-2.06, 1.54, -0.22], "Hf15": [-0.45, -2.44, -1.14], "Hf14": [1.1, 0.98, -2.45], "O176": [1.56, -2.45, -0.63], "Hf34": [1.6, 3.03, 0.09], "O207": [3.08, -0.44, -0.25], "O86": [-0.28, 3.64, -0.75], "O42": [3.35, 2.12, 0.51], "Hf5": [-2.23, 2.81, -1.83], "O203": [2.84, -2.11, 2.02], "O156": [-3.6, 0.35, -2.67], "Si139": [4.18, -1.5, 2.71]}}, "run_times": ["r²SCAN relaxation in our DFT code (225 atoms): 92 s on 16 vCPUs (AMD EPYC).", "r²SCAN single point with a search for lower states in our DFT code, 4 runs (225 atoms): 206 to 1,527 s each on 16 vCPUs (AMD EPYC, Intel Xeon, Intel Xeon 6975P-C).", "sketches of the reaction's routes from a model of springs: 4 s on 2 vCPUs (AMD EPYC).", "searches for saddles and their ends with a learned potential, and not DFT (225 atoms): 25 s on one shared H100.", "r²SCAN single point in our DFT code, 4 runs (225 atoms): 49 to 191 s each on 16 vCPUs (AMD EPYC, Intel Xeon).", "r²SCAN relaxation of a reaction's end in our DFT code, 2 runs (225 atoms): 143 to 361 s each on 16 vCPUs (Intel Xeon).", "r²SCAN elastic band in our DFT code (225 atoms): 1,123 s on 16 vCPUs (Intel Xeon).", "HSE06 relaxation in our DFT code (225 atoms): 489 s on 16 vCPUs (AMD EPYC).", "HSE06 single point with a search for lower states in our DFT code (225 atoms): 54 s on one H200.", "HSE06 relaxation of a reaction's end in our DFT code, 2 runs (225 atoms): 786 to 1,025 s each on 16 vCPUs (AMD EPYC 9755, Intel Xeon).", "HSE06 elastic band in our DFT code (225 atoms): 95 s on one H100.", "HSE06 single point with a search for lower states in our DFT code, 3 runs (225 atoms): 49 to 57 s each on one H100.", "HISS single point with a search for lower states in our DFT code, 3 runs (225 atoms): 69 to 78 s each on one H100.", "HISS single point with a search for lower states in our DFT code (225 atoms): 68 s on one H200.", "r²SCAN displacements of hydrogen in our DFT code, 3 runs (225 atoms): 182 to 782 s each on 16 vCPUs (AMD EPYC, Intel Xeon)."]}